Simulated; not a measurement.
{"formula": "CaCu2F8", "space_group": "I422", "property": "refractive index and optical absorption", "method": {"name": "r²SCAN by independent particles, moved to HSE06's gap, without excitons, local fields, phonons or spin–orbit coupling", "program": "dft"}, "notes": ["The onsets share the error of HSE06's gap. In our one test on a compound with trivalent Cu, Ag or Au, the mixed-valent AgO, HSE06's gap was a few tenths of an eV narrower than the measured one, though it often overstates other metals' gaps between d levels.", "Coordinates of k are in the reciprocal axes of the conventional cell.", "The remaining notes are on the crystal's structure and ground state.", "In our tests on oxides and fluorides of Cu or Ag that is beyond divalent, the gap in r²SCAN was typically 45 to 65% narrower than HSE06's, which may itself be too wide."], "caution": "Some of these results are doubtful; see the notes after them.", "values": {"refractive_index_at_long_wavelengths": 1.63, "electronic_permittivity": 2.66, "refractive_index_at_589_nm": 1.67, "refractive_index_at_589_nm_by_polarisation": {"across c": 1.62, "along c": 1.77}, "birefringence_at_long_wavelengths": 0.133, "birefringence_at_589_nm": 0.148, "abbe_number": 22, "onset_of_direct_absorption_at_1_per_μm_eV": 4.06, "onset_above_band_gap_eV": 0.21, "onset_of_direct_absorption_at_10_per_μm_eV": 4.18, "direct_absorption_at_589_nm_per_μm": 0, "efficiency_of_an_ideal_solar_cell_0.5_μm_thick_by_direct_absorption_percent": 0.0}, "structure": {"cell": {"a": 5.329, "c": 10.214}, "sites": [["Ca", "2a", 0, 0, 0], ["Cu", "4d", 0, 0.5, 0.25], ["F", "16k", 0.1606, 0.327, 0.8698]], "relaxed_in": "r²SCAN", "starting_structure": "a calculated one from the Materials Project"}, "ground_state": {"method": "r²SCAN", "program": "dft", "energy_above_hull_meV_per_atom": 75, "magnetic_order": "none"}, "notes_on_the_results": {"notes": ["The shift to HSE06's gap, of 2.10 eV, is probably set by d or f levels. It would then be false for the other transitions, and this spectrum far from the real one.", "Every transition is moved up by 2.10 eV, which makes the least direct gap 4.00 eV, as in HSE06. The band gap in HSE06 is 3.85 eV, and without phonons nothing is absorbed between the two.", "The transition across r²SCAN's least direct gap, at the zone-boundary point k = (0.5, 0.5, 0), is forbidden or nearly so: its Kane energy 2|p|²/m is under 0.01 eV. The first transition at that point whose mean Kane energy is 1 eV or more lies 2.66 eV higher.", "The polarisations' onsets lie close together: their spread, from where one reaches 1 per μm to where all do, is 0.04 eV.", "Up to 11 eV, the mean ε₂, smoothed by 0.1 eV, has peaks of 1.4 at 4.3 eV, 2.6 at 5.4 eV, 5.3 at 6.5 eV and 5.4 at 7.1 eV.", "The shift exceeds the gap that it corrects, so the strength of the absorption near the edge is uncertain.", "If this gap lies between the filled and the empty d levels of Cu, HSE06 may overstate it, since in pyrite it sets such levels over 1 eV farther apart than GW does (Zhang and Jiang, 2021, Front. Chem. 9, 747972). The onsets would then be too high, and the index too low.", "In hindsight, the test on AgO probably shows no error of HSE06's."], "on_the_method": {"known_error": "In our test on pyrite, in which so large a shift was set by d levels, this method put the edge of absorption over 1 eV too high."}}, "run_times": {"this_property": ["HSE06 single point with band energies (11 atoms, 75 k-points, bands at 5 k-points): 17 s on 16 vCPUs (AMD EPYC).", "r²SCAN single point with independent-particle optics (11 atoms, 147 k-points, 90 bands, k·p interpolation between the k-points): 30 s on 4 vCPUs (Intel Xeon).", "r²SCAN single point with independent-particle optics (11 atoms, 147 k-points, 1 k-point for the optics, 21 empty bands): 12 s on 4 vCPUs (Intel Xeon).", "Together these used 7.3 vCPU-minutes."]}}